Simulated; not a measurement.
{"formula": "TaV3Te8", "space_group": "P-6m2", "property": "magnetocrystalline anisotropy and orbital moments", "method": {"name": "r²SCAN with spin–orbit coupling, in the projected form, by second variation, summed by tetrahedra", "program": "dft", "known_error": "On 20 ferromagnetic metals in our tests, given their measured structures and orders, it had the measured easy direction for 16 and the anisotropy constant within a factor of two for 10, but another order can reverse its sign. r²SCAN has no unique form for spins that can tilt. On 60 random magnets with small cells, in the DFT code but with smearing, older PAW data and coarser k-meshes, the spin–orbit part in its multicollinear form, which we trust less, differed from the projected form's by a median of 21%, and had the other sign for 6. In the projected form, second variation came within 10% of self-consistent runs for 56 of the 58 of those that had both."}, "notes": ["These values belong to the calculated collinear order, which may well not be the real one, and another order would have others.", "With so heavy an element, second variation can be a third off a self-consistent result.", "The anisotropy is for 0 K, and includes the dipolar energy. We haven't tested the orbital moments against measurements.", "The remaining notes are on the crystal's structure and ground state.", "r²SCAN+rVV10 can give a metal moments that are too large, or that the real one lacks, and can choose the wrong order."], "caution": "The crystal's structure or ground state is in some doubt; see the notes after the results.", "values": {"anisotropy_constant_MJ_per_m3": -6.14, "anisotropy_energy_meV_per_magnetic_atom": -3.0, "easy_plane_at_right_angles_to": "c", "direction_is_clear_of_the_k_point_error": true, "spin_magnetisation_T": 0.06, "orbital_moments_μB": {"spins along c": {"Ta": -0.04, "V1": -0.012, "V2": -0.011, "Te1": 0.01, "Te3": 0.01, "Te4": 0.01}, "spins along a": {"Ta": 0.013, "V1": 0.018, "V2": 0.016, "Te1": 0.016, "Te3": 0.016, "Te4": 0.016}}}, "structure": {"cell": {"a": 3.65, "c": 27.404}, "sites": [["Ta", "1a", 0, 0, 0], ["V", "1d", "1/3", "2/3", 0.5], ["V", "2g", 0, 0, 0.2522], ["Te", "2g", 0, 0, 0.4374], ["Te", "2h", "1/3", "2/3", 0.0667], ["Te", "2i", "2/3", "1/3", 0.1899], ["Te", "2i", "2/3", "1/3", 0.3149]], "relaxed_in": "r²SCAN+rVV10", "starting_structure": "a calculated one, made by putting other elements into a structure from the Materials Project or the Crystallography Open Database and relaxing it with the learned potential PET-OMat"}, "ground_state": {"method": "r²SCAN+rVV10", "program": "dft", "energy_above_hull_meV_per_atom": 111, "magnetic_order": "ferrimagnetic", "kind_of_order_is_decided_in_this_method": false}, "notes_on_the_results": {"notes": ["In the calculated order, spins are parallel out to 6.91 Å, and opposed in all of the V1–V2 pairs at 7.11 Å and in none of the Ta–Ta pairs at 7.30 Å. An element's sites are numbered as they come in the structure. The real crystal's pattern can be another.", "Spin–orbit coupling is added to the collinear state by second variation. In r²SCAN the spin moments within atomic spheres are Ta 0.38, V1 −1.29, V2 1.30, Te1 0.12, Te3 −0.12, Te4 −0.13 μB. The magnetic atoms are taken to be those of Ta, V1 and V2.", "The spins lie in the plane at right angles to c. Along c they cost 3.03 meV per magnetic atom more, so K = −6.14 MJ/m³, to within about 0.23 from the k-points and how they are summed.", "In meV per magnetic atom, the energy along a less that along c is made of −2.79 from spin–orbit coupling in second variation with smearing, −0.23 from removing the smearing and −0.01 from the dipolar fields between the atoms (without a sample's shape). Half the change in each element's spin–orbit energy is Ta −1.23, V −0.09, Te −1.04. That splits what two elements cause together equally between them, and would add up to the first part if second order were exact.", "Orbital moments are means over a site's atoms, projected on orthogonalised (Löwdin) atomic orbitals, in second variation, and positive where parallel to the atom's spin.", "The anisotropy field 2|K|/M would be 240.2 T, but no field, magnetic hardness or energy product is given as a value where μ₀M is under 0.2 T.", "The dipolar part is summed over the spin density of the run without spin–orbit coupling. It leaves out each atom's field on itself, taking an atom to be all the points that lie nearest to it.", "In its projected form, r²SCAN sees the spin density only along the direction that is being tested, so a tilt of the spins away from that direction has no exchange field.", "The finest k-mesh has 5,400 points. The directions' energies are summed on it by tetrahedra, which have no smearing but converge more slowly with the k-mesh. The density, the spin and orbital moments and the elements' shares have a Gaussian smearing of 0.1 eV. The PAW data and the cutoff, of 429 eV, are the defaults of the DFT code.", "The remaining notes are on the crystal's structure and ground state.", "The magnetic order is undecided, since the lowest states are too close to rank with confidence.", "Spin–orbit coupling takes the ground state's density of states at the Fermi level from 0.30 to 0.42 per eV per atom."]}, "run_times": {"this_property": ["r²SCAN single point (12 atoms, 200 k-points, spin-polarised): 91 s on 8 vCPUs (Intel Xeon).", "NumPy and SciPy, dipolar sum over the spin density: 11 s on 8 vCPUs (Intel Xeon).", "r²SCAN single point with force-theorem magnetic anisotropy, continued from the converged state, 3 runs (12 atoms, 200 k-points, spin-polarised): from 3.6 min to 17 min (5,400-point k-mesh for the non-self-consistent bands) on 8 vCPUs (Intel Xeon), summing to 30 min.", "Together these used 4.2 vCPU-hours."]}}